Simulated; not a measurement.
{"formula": "Fe2RuGa", "space_group": "F-43m", "property": "relaxed structure and formation energy", "method": {"name": "r²SCAN", "program": "our DFT code", "known_error": "On magnetic metals in our tests, it missed measured formation enthalpies by 0.08 eV per atom and volumes by 2% on average. Its competing phases and elements may have used any of our builds. Put on one zero, their energies agreed within 0.13 meV per atom in nine of ten, but about one magnetic run in fifty ended in another state."}, "notes": ["A learned potential took the relaxation's first steps, and DFT finished it. No distortion of lower symmetry was looked for, except any that an order of spins or orbitals brings, so the crystal may be unstable against one.", "The hull is built from a list of measured and predicted phases of these elements, in the same method. Most of those were relaxed by a learned potential and then loosely by DFT, which in a few left the potential's cell as it was.", "In our tests the cohesive energies of 22 transition metals missed by 0.4 eV per atom on average, and a compound carries its elements' errors in proportion.", "The states at the Fermi level are averaged over about 0.1 eV.", "A label such as Fe1 counts that element's sites, in the structure's order.", "Our list of phases has no other structure of this formula, so none was compared.", "r²SCAN puts the magnetic metals Cr, Fe and Co too low in energy beside many of their compounds, so one that has been made can seem unstable, most of all where that element is among its competing phases. In our tests, the formation energies of CoSb, Co₂P, Zr₂Co, HfCo₂, FeGe, FeSi and Cr₃Si lay about 0.1 to 0.2 eV per atom above measured ones, but those of Pt's alloys with Cr or Fe (CrPt₃, FePt, FePt₃ and Fe₃Pt) lay about as far below.", "r²SCAN can give a metal moments that are too large, or that the real one lacks, and can choose the wrong order."], "values": {"formation_energy_eV_per_atom": -0.142, "energy_above_hull_meV_per_atom": 43, "cohesive_energy_eV_per_atom": 4.76, "band_gap_eV": 0.0, "states_at_fermi_level_per_eV_per_atom": 0.57, "unenhanced_sommerfeld_coefficient_mJ_per_K2_per_mol_of_atoms": 1.35, "density_g_per_cm3": 9.17, "volume_Å3_per_atom": 12.79, "magnetic_order": "ferromagnetic", "kind_of_order_is_decided_in_this_method": true, "net_moment_μB_per_formula_unit": 5.98, "dimensions_of_bonding": 3, "is_polar": false, "nearest_neighbours_Å": {"Fe–Fe": 2.55, "Fe–Ru": 2.55, "Ru–Ga": 2.55}, "neighbours": {"Fe1": "4 Fe at 2.55 Å, 4 Ga at 2.55 Å and 6 Ru at 2.95 Å", "Fe2": "4 Ru at 2.55 Å, 4 Fe at 2.55 Å and 6 Ga at 2.95 Å", "Ru": "10 Fe (4 at 2.55 and 6 at 2.95 Å) and 4 Ga at 2.55 Å", "Ga": "4 Ru at 2.55 Å and 10 Fe (4 at 2.55 and 6 at 2.95 Å)"}, "lowest_mixture_of_other_formulas": [{"formula": "Fe", "share_of_atoms": 0.417}, {"formula": "Ru2FeGa", "space_group": "Fm-3m", "share_of_atoms": 0.333, "formation_energy_eV_per_atom": -0.226, "structure_is_from": "the Materials Project"}, {"formula": "RuGa2", "space_group": "Fddd", "share_of_atoms": 0.25, "formation_energy_eV_per_atom": -0.439, "structure_is_from": "the Materials Project"}], "energy_above_that_mixture_meV_per_atom": 43}, "structure": {"cell": {"a": 5.893}, "sites": [["Fe", "4a", 0, 0, 0], ["Fe", "4c", 0.25, 0.25, 0.25], ["Ru", "4b", 0.5, 0.5, 0.5], ["Ga", "4d", 0.75, 0.75, 0.75]], "relaxed_in": "r²SCAN", "before_relaxation": {"source": "a calculated one from the Open Quantum Materials Database", "space_group": "F-43m", "cell": {"a": 5.908}, "sites": [["Fe", "4a", 0, 0, 0], ["Fe", "4c", 0.25, 0.25, 0.25], ["Ru", "4b", 0.5, 0.5, 0.5], ["Ga", "4d", 0.75, 0.75, 0.75]]}}, "repeats": [{"of": "relaxation and ground state", "report": ["VASP relaxed Fe₂RuGa again in r²SCAN, from our DFT code's structure but with its own starting spins, with VASP's own PAW files and energies of the elements. Our DFT code's values are in brackets.", "It has space group F-43m, with a = 5.893 Å (5.893 Å).", "Formation energy: −0.139 eV per atom (−0.142).", "Volume: 12.79 Å³ per atom (12.79).", "Gap: 0.00 eV (0.00).", "Net moment: 5.99 μB per formula unit (5.98).", "Largest site moment: 2.91 μB (2.91).", "Magnetism: ferromagnetic, with a net moment of 5.99 μB per formula unit (μ₀M = 1.364 T). The moments within atomic spheres, whose radii are about 0.4 of each atom's shortest bond and so grow with it, are Fe1 2.77, Fe2 2.91, Ru 0.63, Ga −0.06 μB.", "This is the lowest state found from 11 collinear starts. On the structure relaxed from parallel spins, rougher runs with fewer k-points give the states these energies in meV per Fe, by the share of pairs that are opposed: parallel, 0; 1/4 of Fe1–Fe2 at 2.55 Å, none of Fe2–Fe2 at 4.17 Å and 1/4 of Fe1–Fe2 at 4.88 Å, +74; 1/4 of Fe1–Fe2 at 2.55 Å, half of Fe2–Fe2 at 4.17 Å and 3/4 of Fe1–Fe2 at 4.88 Å, +82; all of Fe1–Fe2 at 2.55 Å, none of Fe2–Fe2 at 4.17 Å and all of Fe1–Fe2 at 4.88 Å, +359. With each relaxed and with the full k-points, the best other state (1/4 of Fe1–Fe2 at 2.55 Å, half of Fe2–Fe2 at 4.17 Å and 3/4 of Fe1–Fe2 at 4.88 Å) lies 62 meV per Fe higher. The list leaves out further states, from +92 up."], "run_times": {"this_calculation": ["The learned potential PET-OMat, finite-difference Hessian to precondition DFT's relaxation, 5 runs: from 7 s (4 atoms) to 8 s (8 atoms) on 4 vCPUs, summing to 39 s."]}}], "notes_on_the_results": {"notes": ["The formation energy is relative to ferromagnetic bcc Fe, hcp Ru and α-Ga."]}, "run_times": {"relaxation_and_ground_state": ["The learned potential PET-OMat, first guess at the structure, which DFT may not use (4 atoms): 5 s on 4 vCPUs (AMD EPYC).", "Our DFT code, r²SCAN single point, 10 runs: from 6 s (4 atoms, 6×6×6 k-mesh, spin-polarised) to 26 s (16 atoms, 256 k-points, spin-polarised, light settings) on 4 vCPUs (AMD EPYC), summing to 2.3 min.", "Our DFT code, r²SCAN single point, 4 runs (16 atoms, spin-polarised): from 12 s (256 k-points, light settings) to 18 s (500 k-points) on 16 vCPUs (AMD EPYC), summing to 57 s.", "Our DFT code, r²SCAN relaxation (4 atoms, 9×9×9 k-mesh, spin-polarised, 5 steps): 15 s on 4 vCPUs (AMD EPYC).", "Our DFT code, r²SCAN relaxation, 4 runs (spin-polarised, 5 steps): from 11 s (8 atoms, 392 k-points) to 22 s (16 atoms, 256 k-points) on 16 vCPUs (AMD EPYC), summing to 59 s.", "Our DFT code, r²SCAN single point with band energies (4 atoms, 16×16×16 k-mesh, bands at 145 k-points, spin-polarised): 23 s on 4 vCPUs (AMD EPYC).", "Together these used 43 vCPU-minutes."]}}